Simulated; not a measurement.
{"formula": "Pd2PtAu", "space_group": "R-3m", "property": "magnetic moments under pressure", "method": {"name": "r²SCAN, from cells of slightly less and more volume with the shape and atoms relaxed, at 0 K", "program": "dft", "known_error": "In our tests of r²SCAN on three strongly magnetic metals, the net moment's fall with pressure was within 12% of the measured one in two of them, but three times too small in YFe₂, and in 29 crystals whose d ln m/d ln V was 1 or more, another meta-GGA found no magnetic order in half, and typically differed by a factor of two in the rest."}, "notes": ["The values leave out spin–orbit coupling."], "caution": "The crystal's structure or ground state is in some doubt; see the notes after the results.", "values": {"log_moment_slope_with_log_volume": 2.99, "hydrostatic_bulk_modulus_GPa": 193}, "structure": {"cell": {"a": 2.803, "c": 27.582}, "sites": [["Pd", "6c", 0, 0, 0.2516], ["Pt", "3a", 0, 0, 0], ["Au", "3b", 0, 0, 0.5]], "relaxed_in": "r²SCAN", "starting_structure": "a calculated one from the Alexandria database"}, "ground_state": {"method": "r²SCAN", "program": "dft", "energy_above_hull_meV_per_atom": 38, "magnetic_order": "ferromagnetic", "kind_of_order_is_decided_in_this_method": false}, "notes_on_the_results": {"notes": ["With 2% less and more volume (steps of 0.02 in ln V), and the shape and atoms relaxed, in the same magnetic order, the pressure changes by +4.08 and −3.65 GPa, which is a bulk modulus of 193 GPa. Each 1% of volume changes a by 0.34% and c by 0.33%.", "The integral of the spin density's size, which is 0.27 μB per atom, changes by −6.85% when squeezed and by +5.10% when stretched, so d ln m/d ln V is 2.99. The net moment changes by −0.064 and +0.047 μB per formula unit.", "The remaining notes are on the crystal's structure and ground state.", "The magnetic order is undecided, since the lowest states are too close to rank with confidence. DFT often gives a metal weak moments that the real one lacks, so this one's may not be real.", "The moments vanish in a run with spin–orbit coupling, so the magnetic order that is given may exist only without it."]}, "run_times": {"this_property": ["r²SCAN relaxation in a fixed cell, 5 runs (4 atoms, 3,456 k-points, spin-polarised): from 13 s to 82 s (both of those: 3 steps) on 16 vCPUs, summing to 2.4 min."]}}